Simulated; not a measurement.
{"formula": "Zn2SnSb2", "space_group": "I4cm", "property": "optical response and colour of a metal", "method": {"name": "r²SCAN+rVV10", "program": "dft", "known_error": "In our tests on 21 metals, its reflectance near 633 nm missed the measured one by 4 percentage points in the median, but by 19 to 28 in copper, TiN and AuAl₂, and in an earlier test by 38 in VN."}, "notes": ["The spectrum is that of independent particles, without local fields or spin–orbit coupling. The free electrons' damping isn't calculated, but taken as 0.1 eV. The transitions between bands are smeared by 0.1 eV, and their lifetimes, which would smooth peaks and dips, are left out.", "A reflectance is a flat surface's at normal incidence, and the colour is that of its mirror reflection in daylight. They and ε are means over polarisations. The film is free-standing and has that mean ε, and the sunlight is AM1.5G. The sphere is far smaller than the wavelength, and a value for a range is a mean over photon energy.", "The lowest plasmon is taken as the first energy at which ε₁ rises through zero with an ε₂ under 2, or under 5 if that zero is sharp. The strongest peak of energy loss can lie far higher. Over 8 eV ε₁ often grazes zero, so the plasmon can be many eV wide, and another zero could have counted. Its energy hasn't been tested against measurement."], "values": {"unscreened_plasma_energy_of_free_electrons_eV": 2.74, "least_unscreened_plasma_energy_over_polarisations_eV": 2.64, "polarisation_of_plasmon_and_onset": "none, as they are those of the mean ε", "lowest_plasmon_eV": 14.12, "interband_onset_eV": null, "reflectance_percent": {"450 nm": 63, "550 nm": 56, "633 nm": 57, "650 nm": 58}, "permittivity_at_633_nm": {"ε1": 2.4, "ε2": 36}, "interband_ε2": {"0.5 eV": 57, "0.75 eV": 41, "1 eV": 29, "1.25 eV": 23, "1.5 eV": 24, "2 eV": 34, "3 eV": 21, "5 eV": 6.3}, "colour_CIELAB": {"L*": 80, "a*": 1, "b*": -5, "C*": 5}, "sunlight_absorbed_by_an_opaque_piece_percent": 41, "daylight_through_a_10_nm_film_percent": 13, "width_of_hyperbolic_range_eV": 0.0, "absorption_of_a_small_sphere_in_water_um2_per_um3": {"400 to 700 nm": 9.7, "700 to 1350 nm": 4.0}, "mean_interband_ε2_from_800_to_2500_nm": 33}, "structure": {"cell": {"a": 8.463, "c": 6.991}, "sites": [["Zn", "8c", 0.1145, 0.6145, 0], ["Sn", "4a", 0, 0, 0.0719], ["Sb", "8c", 0.1768, 0.6768, 0.6431]], "relaxed_in": "r²SCAN+rVV10", "starting_structure": "a calculated one from the Alexandria database"}, "ground_state": {"method": "r²SCAN+rVV10", "program": "dft", "energy_above_hull_meV_per_atom": 112, "magnetic_order": "none"}, "notes_on_the_results": {"notes": ["The free electrons' plasma energy is 2.74 eV (2.6 across c and 2.9 along c). The mean ε₁ first rises through zero at 0.30 eV, but with an ε₂ of 91 that is too damped to count as a plasmon. The lowest zero that is sharp, or has little loss, is the plasmon at 14.12 eV.", "Up to 8 eV, the mean ε₂ of the transitions between bands has a local peak of 44 at 1.8 eV. It is already over 1 at 0.3 eV, the lowest energy that is looked at, so no onset is given. A clear window, in which it stays under 1 just above the plasmon, is looked for only where the plasmon lies under 5 eV.", "At 633 nm, by axis, ε is 2.4 + 49i across c and 2.3 + 10i along c. Depending on the polarisation, it reflects 66% across c and 39% along c, a contrast of 27 points.", "The absorption of a small sphere of it in water has no strong, clear peak between 0.5 and 5 eV, but rises to 68 μm² per μm³ by 5 eV. The sphere's plasmon needs ε₁ near −3.5 and a small ε₂.", "From 0.35 eV to 1.83 eV, ε₁ is negative for one polarisation and positive for another, and that is the widest of several such stretches. But to count as hyperbolic it has to be larger in size than ε₂ in both, and no such range is 0.05 eV wide. Within that stretch it comes nearest at 1.56 eV, where ε is 37 + 32i across c and −7.3 + 16i along c."]}, "run_times": {"this_property": ["r²SCAN+rVV10 single point with independent-particle optics (10 atoms, 256 k-points, 139 bands, k·p interpolation between the k-points): 3.8 min on 4 vCPUs (Intel Xeon)."]}}